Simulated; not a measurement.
{"formula": "Cu4AlSi", "space_group": "Cmcm", "property": "optical response and colour of a metal", "method": {"name": "r²SCAN", "program": "dft", "known_error": "In our tests on 21 metals, its reflectance near 633 nm missed the measured one by 4 percentage points in the median, but by 19 to 28 in copper, TiN and AuAl₂, and in an earlier test by 38 in VN."}, "notes": ["The spectrum is that of independent particles, without local fields or spin–orbit coupling. The free electrons' damping isn't calculated, but taken as 0.1 eV. The transitions between bands are smeared by 0.1 eV, and their lifetimes, which would smooth peaks and dips, are left out.", "A reflectance is a flat surface's at normal incidence, and the colour is that of its mirror reflection in daylight. They and ε are means over polarisations. The film is free-standing and has that mean ε, and the sunlight is AM1.5G. The sphere is far smaller than the wavelength, and a value for a range is a mean over photon energy.", "r²SCAN puts the filled d bands of Cu too high, so any transitions from them begin too low, in a true metal by some tenths of an eV.", "The lowest plasmon is taken as the first energy at which ε₁ rises through zero with an ε₂ under 2, or under 5 if that zero is sharp. The strongest peak of energy loss can lie far higher. Over 8 eV ε₁ often grazes zero, so the plasmon can be many eV wide, and another zero could have counted. Its energy hasn't been tested against measurement."], "structure": {"cell": {"a": 3.571, "b": 17.255, "c": 4.961}, "sites": [["Cu", "4a", 0, 0, 0], ["Cu", "4c", 0, 0.4253, 0.25], ["Cu", "8f", 0, 0.1481, 0.0017], ["Al", "4c", 0, 0.2725, 0.25], ["Si", "4c", 0, 0.5778, 0.25]], "relaxed_in": "r²SCAN", "starting_structure": "a calculated one from the Alexandria database"}, "values": {"unscreened_plasma_energy_of_free_electrons_eV": 7.0, "least_unscreened_plasma_energy_over_polarisations_eV": 5.63, "polarisation_of_plasmon_and_onset": "along a", "lowest_plasmon_eV": 16.76, "interband_onset_eV": null, "reflectance_percent": {"450 nm": 56, "550 nm": 63, "633 nm": 61, "650 nm": 62}, "permittivity_at_633_nm": {"ε1": -7.9, "ε2": 15}, "interband_ε2": {"0.5 eV": 99, "0.75 eV": 45, "1 eV": 23, "1.25 eV": 16, "1.5 eV": 13, "2 eV": 15, "3 eV": 9.6, "5 eV": 7.3}, "plasmonic_quality_−ε1/ε2_at_633_nm": 0.51, "colour_CIELAB": {"L*": 83, "a*": -2, "b*": 5, "C*": 6}, "sunlight_absorbed_by_an_opaque_piece_percent": 27, "daylight_through_a_10_nm_film_percent": 27, "width_of_hyperbolic_range_eV": 0.0, "absorption_of_a_small_sphere_in_water_um2_per_um3": {"400 to 700 nm": 21, "700 to 1350 nm": 3.5}, "mean_interband_ε2_from_800_to_2500_nm": 33}, "ground_state": {"method": "r²SCAN", "program": "dft", "energy_above_hull_meV_per_atom": 81, "magnetic_order": "none"}, "notes_on_the_results": {"notes": ["The free electrons' plasma energy is 7.00 eV (7.8 along a, 5.6 along b and 7.4 along c). The plasmon is given for light polarised along a, where the crystal conducts best. With the transitions between bands, the lowest plasmon lies at 16.76 eV, where that polarisation's ε₁ rises through zero and ε₂, with the free electrons' part, is 0.79.", "Up to 8 eV, the mean ε₂ of the transitions between bands has a local peak of 15 at 2.1 eV. For light polarised along a, the ε₂ of the transitions between bands is already over 1 at 0.3 eV, the lowest energy that is looked at, so no onset is given. A clear window, in which it stays under 1 just above the plasmon, is looked for only where the plasmon lies under 5 eV.", "At 633 nm, depending on the polarisation, it reflects 63% along a, 65% along b and 56% along c, a contrast of 9 points.", "The absorption of a small sphere of it in water has no strong, clear peak between 0.5 and 5 eV, but rises to 73 μm² per μm³ by 5 eV. The sphere's plasmon needs ε₁ near −3.5 and a small ε₂.", "From 3.12 eV to 3.50 eV, ε₁ is negative for one polarisation and positive for another. But to count as hyperbolic it has to be larger in size than ε₂ in both, and no such range is 0.05 eV wide. Within that stretch it comes nearest at 3.32 eV, where ε is −4.1 + 9.4i along a, −2.4 + 11i along b and 0.82 + 11i along c."]}, "run_times": {"this_property": ["r²SCAN single point with independent-particle optics (12 atoms, 400 k-points, 135 bands, k·p interpolation between the k-points): 2.9 min on 4 vCPUs (AMD EPYC)."]}}